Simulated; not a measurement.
{"formula": "Fr3AlH6", "space_group": "Fm-3m", "property": "spin–orbit splittings at the band edges", "method": {"name": "r²SCAN with spin–orbit coupling", "program": "dft", "known_error": "In our tests on 11 semiconductors with no atom heavier than tellurium, r²SCAN's split-off energies were typically 5% under the measured ones (in Carrier and Wei, arXiv:cond-mat/0403409), while its gaps are usually too narrow, and its spin splittings have had only one test against measurement (Sakano et al., arXiv:1205.3005)."}, "notes": ["The bands, and so the gap, were made self-consistent with spin–orbit coupling, with no atom moved.", "The crystal has an inversion, which with time reversal keeps every level twofold, so no band's spins are split.", "The remaining notes are on the crystal's structure and ground state.", "Nearly all the compounds of Fr from which the hull is built are copies of like elements' compounds, so a missing competing phase is likelier than usual.", "The gap in r²SCAN is typically 20 to 30% too narrow, by our tests."], "structure": {"cell": {"a": 9.382}, "sites": [["Fr", "4a", 0, 0, 0], ["Fr", "8c", 0.25, 0.25, 0.25], ["Al", "4b", 0.5, 0.5, 0.5], ["H", "24e", 0.3106, 0, 0]], "relaxed_in": "r²SCAN", "starting_structure": "a guess, made by putting other elements into another crystal's structure, with its cell estimated from like compounds, by learned potentials and a fit to DFT's volumes"}, "values": {"r²SCAN_gap_without_the_coupling_eV": 2.66, "r²SCAN_gap_with_the_coupling_eV": 2.57, "valence_top_at": "L", "conduction_bottom_at": "X", "valence_spin_splitting_meV": 0, "valence_spin_splitting_coefficient_α_eV_Å": 0, "conduction_spin_splitting_meV": 0, "conduction_spin_splitting_coefficient_α_eV_Å": 0}, "ground_state": {"method": "r²SCAN", "program": "dft", "energy_above_hull_meV_per_atom": 11, "magnetic_order": "none"}, "notes_on_the_results": {"notes": ["Without the coupling, neither edge is a threefold level that lies clear of the other bands, so no split-off energy is given.", "The remaining notes are on the crystal's structure and ground state.", "The crystal's relaxation began in space group Immm with 10 atoms in the primitive cell, and ended within 0.03 Å of the higher symmetry of space group Fm-3m."]}, "run_times": {"this_property": ["r²SCAN+SOC single point with band energies (10 atoms, 48 k-points, with a search for the band edges over many further k-points): 2.1 min on 16 vCPUs (Intel Xeon)."]}}